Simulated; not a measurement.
{"formula": "CuInTi4Se8", "space_group": "R3m", "property": "relaxed structure and formation energy", "method": {"name": "r²SCAN", "program": "dft", "known_error": "On compounds other than oxides and halides in our tests, it missed measured formation enthalpies by 0.06 eV per atom and volumes by 1.6% on average. Its competing phases and elements may have used any of our builds. Put on one zero, their energies agreed within 0.13 meV per atom in nine of ten, but about one magnetic run in fifty ended in another state."}, "notes": ["A learned potential took the relaxation's first steps, and DFT finished it. No distortion of lower symmetry was looked for, except any that an order of spins or orbitals brings, so the crystal may be unstable against one.", "The hull is built from a list of measured and predicted phases of these elements, in the same method. Most of those were relaxed by a learned potential and then loosely by DFT, which in a few left the potential's cell as it was.", "In our tests the cohesive energies of 22 transition metals missed by 0.4 eV per atom on average, and a compound carries its elements' errors in proportion.", "A label such as Ti1 counts that element's sites, in the structure's order.", "Our list of phases has no other structure of this formula, so none was compared.", "Its gap is called direct or indirect in the zone of the magnetic cell, which is twice as large as the crystal's primitive cell and folds its bands.", "r²SCAN can choose the wrong magnetic order, or give one to a crystal that really has none."], "caution": "Some of these results are doubtful; see the notes after them.", "values": {"formation_energy_eV_per_atom": -1.131, "energy_above_hull_meV_per_atom": 12, "cohesive_energy_eV_per_atom": 4.36, "band_gap_eV": 0.41, "gap_is_direct": false, "least_direct_gap_eV": 0.44, "density_g_per_cm3": 5.34, "volume_Å3_per_atom": 22.25, "magnetic_order": "antiferromagnetic", "kind_of_order_is_decided_in_this_method": true, "net_moment_μB_per_formula_unit": 0.0, "dimensions_of_bonding": 3, "is_polar": true, "nearest_neighbours_Å": {"Cu–Se": 2.37, "Ti–Se": 2.51, "In–Se": 2.56}, "neighbours": {"Cu": "4 Se (3 at 2.37 and 1 at 2.38 Å) [CuSe₄ tetrahedron]", "In": "4 Se (1 at 2.56 and 3 at 2.59 Å) [InSe₄ tetrahedron, angles 105 to 113°]", "Ti1": "6 Se (3 at 2.59 and 3 at 2.65 Å) [TiSe₆ octahedron, angles 82 to 94°]", "Ti2": "6 Se at 2.51 to 2.73 Å and 2 Ti at 3.30 Å [TiSe₆ octahedron, angles 75 to 98°]", "Se1 and Se4": "1 In at 2.56 to 2.59 Å and 3 Ti at 2.65 to 2.73 Å", "Se2 and Se3": "1 Cu at 2.37 to 2.38 Å and 3 Ti at 2.51 to 2.59 Å"}, "lowest_mixture_of_other_formulas": [{"formula": "Ti13Se24", "space_group": "P-1", "share_of_atoms": 0.495, "formation_energy_eV_per_atom": -1.317, "structure_is_by_analogy": true}, {"formula": "Ti5Se8", "space_group": "C2/m", "share_of_atoms": 0.29, "formation_energy_eV_per_atom": -1.353, "structure_is_by_analogy": true}, {"formula": "InSe", "space_group": "P6_3/mmc", "share_of_atoms": 0.143, "formation_energy_eV_per_atom": -0.682, "structure_is_from": "the Materials Project"}, {"formula": "Cu", "share_of_atoms": 0.071}], "energy_above_that_mixture_meV_per_atom": 12}, "structure": {"cell": {"a": 7.582, "c": 18.771}, "sites": [["Cu", "3a", 0, 0, 0], ["In", "3a", 0, 0, 0.2538], ["Ti", "3a", 0, 0, 0.6247], ["Ti", "9b", 0.1881, 0.8119, 0.4528], ["Se", "3a", 0, 0, 0.3904], ["Se", "3a", 0, 0, 0.8734], ["Se", "9b", 0.1613, 0.8387, 0.7044], ["Se", "9b", 0.1811, 0.8189, 0.1988]], "relaxed_in": "r²SCAN", "before_relaxation": {"source": "a calculated one from the Open Quantum Materials Database", "space_group": "F-43m", "cell": {"a": 10.778}, "sites": [["Cu", "4a", 0, 0, 0], ["In", "4c", 0.25, 0.25, 0.25], ["Ti", "16e", 0.6392, 0.6392, 0.6392], ["Se", "16e", 0.3902, 0.3902, 0.3902], ["Se", "16e", 0.8733, 0.8733, 0.8733]]}}, "notes_on_the_results": {"notes": ["The crystal's relaxation began in space group F-43m with 14 atoms in the primitive cell, and didn't keep that symmetry.", "Through its 4 Se, Cu shares corners with 12 Ti. Through its 4 Se, In shares corners with 12 Ti. Through its 6 Se, each Ti shares edges with 6 Ti, and corners with 3 Cu and 3 In.", "The formation energy is relative to fcc Cu, tetragonal In, ω-Ti (lower in r²SCAN than its usual form) and trigonal Se.", "The starting structure's symmetry leaves electrons in a partly filled degenerate level, so strains that split it were tried too, and led to this state.", "Without a U, the gap in r²SCAN of a compound with moments on an open d shell can be several times too narrow."]}, "run_times": {"relaxation_and_ground_state": ["The learned potential PET-MAD, first guess at the structure, which DFT may not use (14 atoms): 12 s on 4 vCPUs (AMD EPYC).", "r²SCAN single point, 13 runs (14 atoms): from 7 s (5×5×5 k-mesh, light settings) to 40 s (128 k-points, spin-polarised) on 4 vCPUs (AMD EPYC), summing to 4.3 min.", "r²SCAN single point, 13 runs (spin-polarised): from 11 s (14 atoms, 7×7×7 k-mesh) to 68 s (28 atoms, 64 k-points) on 16 vCPUs, summing to 6.5 min.", "r²SCAN relaxation, 4 runs (spin-polarised): from 19 s (14 atoms, 5×5×5 k-mesh, 5 steps) to 62 s (28 atoms, 32 k-points, 6 steps) on 16 vCPUs, summing to 2.7 min.", "r²SCAN single point, 4 runs (spin-polarised, light settings): from 55 s (14 atoms, 4×4×4 k-mesh) to 97 s (28 atoms, 108 k-points) on 16 vCPUs (AMD EPYC), summing to 5.2 min.", "r²SCAN single point with band energies, 3 runs (28 atoms, 64 k-points, spin-polarised): from 44 s (bands at 27 k-points) to 66 s (bands at 15 k-points) on 16 vCPUs, summing to 2.8 min.", "Together these used 4.9 vCPU-hours."]}}